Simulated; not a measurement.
{"formula": "Zr2TiPd4As4", "space_group": "Pm", "property": "Bader charges", "method": {"name": "r²SCAN, with Bader's analysis of the density", "program": "our DFT code", "known_error": "In our tests on over 100 crystals, our DFT code's and VASP's mean charges of an element differed by 0.01 e in the median, and by about 0.3 e at most, in perchlorates, where our DFT code's match a calculation with all the electrons."}, "notes": ["Sites are numbered by element in the order of the structure's list, and are given only where an element's atoms differ by 0.05 e or more.", "A Bader charge is not an oxidation state: in a salt it's usually smaller, and in an alloy it also counts how the atoms share the space.", "Our own script averages the atoms' charges, and gives any maximum of the density on a bond between two like atoms of a non-metal or metalloid to those atoms.", "Electrons between the atoms, as in an electride, count as an atom's unless the density has a maximum there."], "values": {"mean_charges_e": {"Zr": 1.66, "Ti": 1.51, "Pd": -0.44, "As": -0.77}, "charges_of_unlike_sites_e": {"Pd1": -0.38, "Pd2": -0.35, "Pd3": -0.48, "Pd4": -0.53, "As1": -0.71, "As2": -0.55, "As3": -0.85, "As4": -0.97}, "mean_basin_volumes_Å3": {"Zr": 13.9, "Ti": 11.1, "Pd": 18.3, "As": 21.0}}, "structure": {"cell": {"a": 6.617, "b": 3.879, "c": 7.631, "beta": 90.72}, "sites": [["Zr", "1a", 0, 0, 0], ["Zr", "1a", 0.498, 0, 0.1384], ["Ti", "1b", 0.5742, 0.5, 0.5124], ["Pd", "1a", 0.4096, 0, 0.7595], ["Pd", "1a", 0.8961, 0, 0.3858], ["Pd", "1b", 0.1875, 0.5, 0.2659], ["Pd", "1b", 0.678, 0.5, 0.8821], ["As", "1a", 0.3018, 0, 0.4517], ["As", "1a", 0.804, 0, 0.6932], ["As", "1b", 0.2752, 0.5, 0.939], ["As", "1b", 0.7842, 0.5, 0.2039]], "relaxed_in": "r²SCAN", "starting_structure": "a calculated one from the Open Quantum Materials Database"}, "ground_state": {"method": "r²SCAN", "program": "our DFT code", "energy_above_hull_meV_per_atom": 18, "magnetic_order": "none"}, "run_times": {"this_property": ["Our DFT code, r²SCAN single point with Bader charges (11 atoms, 450 k-points): 28 s on 16 vCPUs (AMD EPYC)."]}}